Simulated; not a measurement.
{"material": "amorphous SiO₂/largely crystalline HfO₂ with an oxide layer of 75% Zr and 25% Ce", "family": "dipole layers between amorphous silica and largely crystalline hafnia", "design": {"dopant": "Ce", "codopant": "Zr", "share": 75}, "added_cations_1e14_per_cm2": {"Ce": 1.81, "Zr": 5.44}, "method": "Learned potentials made this structure. NEP89 quenched the two films, and PET-MAD relaxed them, and then, with every mass set to 25 u, melted the middle of the stack at 5000 K, held it at 3200 K for 4.5 ps, cooled it to 1400 K in 9 ps and then to 100 K, and relaxed it. r²SCAN at 500 eV (PAW, Γ point, dipole correction) then relaxed it for up to 12 steps, towards 0.12 eV/Å. Atoms tagged 0 stayed where the potentials put them, and those tagged 2 moved as one body. The undoped stacks' and crystalline oxides' values were calculated beforehand in the DFT code, with the same PAW files. A threshold shift is the vacuum step of a blank, which is the same stack with a layer of HfO₂, less this stack's.", "check_against_measurements": "This method missed its check: for six elements, differences between mean shifts were 0.32 V off, where 0.25 was allowed and predicting no change gives 0.44. That supports a large change's direction, and not its size. The other quantities are unchecked. No measured shift was compared for Ce. No measured shift was compared for Zr.", "limits": "There is no silicon channel, gate metal or fixed charge, and the layer was put at the interface by hand. The potentials have no explicit long-range electrostatics. PET-MAD's energies favour large dipoles more than r²SCAN's do, so it probably exaggerates differences between layers. The slab's free faces can set its gap. The melt's height is fixed by an assumed volume for each oxide, which the added thickness mostly repeats.", "note": "This is one small glass. Its step scatters from glass to glass by 0.6 to 1.2 V, depending on the layer, so only the mean of many is a prediction. A state's shares are as the DFT code divides it among the atoms, and another division would give other shares.", "zero_of_the_shifts": "The blank only adds HfO₂ to HfO₂, which should shift nothing, yet its vacuum step lies 0.26 ± 0.05 V from that of the stack with no layer, for an unknown cause. So the zero of these shifts is unsure by about that much, and those from the blank were mostly more negative than the measured ones.", "threshold_shift_of_all_cells_V": {"mean": -0.289, "standard_error": 0.06, "cells": 124, "mean_from_the_stack_with_no_layer": -0.02}, "r2SCAN": {"vacuum_step_hafnia_less_silica_eV": -1.447, "slab_gap_eV": 1.812, "highest_filled_state_shares": {"O": 0.95, "Si": 0.0, "Hf": 0.05, "Ce": 0.0, "Zr": 0.0}, "lowest_empty_state_shares": {"O": 0.05, "Si": 0.0, "Hf": 0.0, "Ce": 0.95, "Zr": 0.0}, "threshold_shift_V": 0.497, "largest_force_left_eV_per_angstrom": 0.111, "dopants": {"Ce": {"effective_coordination_number": 6.02, "oxygen_bond_angstrom": 2.292, "share_of_its_oxygens_on_Si": 0.3, "share_of_its_oxygens_on_Hf": 0.4}, "Zr": {"effective_coordination_number": 5.05, "oxygen_bond_angstrom": 2.07, "share_of_its_oxygens_on_Si": 0.39, "share_of_its_oxygens_on_Hf": 0.46}}, "Si_O_Si_bridges": 42, "oxygens_on_one_Si": 12, "O_O_bonds": 0}, "structure_from_the_learned_potentials": {"cell_angstrom": [10.5, 10.5, 29.0], "elements": "O O O O Si O O Si O O O Si O O Si O O Si O O O O O O O O O O Si O Si O Si O O Si O Si O O O O Si O Si O O Si O O Si Si Si O O Si O O O O O Si Si O Si Si O Si Si Si O O O O O O O O O O Hf Hf Hf Hf Hf O Hf O O Hf Hf O O O O O O O O Hf O O O Hf Hf O Hf O O Hf Hf O Hf O O Hf O O O O O O Hf O O Hf Hf Hf O O Hf Hf Hf O Hf O O O O O O O O O Ce Zr O O O O O Zr O Zr O Ce O O O O O Zr O Zr O O O Zr", "tags": "010000101011000010001100101101100111011101101010101010001111111000110110212121212221211122121222221122121221111222212111122112112111222211111221111111111111111111111111", "positions_angstrom": [[1.927, 1.31, 7.591], [9.941, 8.442, 14.17], [3.949, 4.829, 5.82], [0.362, 1.265, 5.47], [1.901, 1.433, 5.958], [4.692, 8.739, 5.336], [6.675, 6.357, 12.317], [2.369, 4.428, 5.95], [9.393, 2.622, 11.279], [0.579, 6.617, 7.394], [0.742, 6.748, 12.069], [2.792, 3.871, 15.224], [9.398, 4.539, 7.171], [5.057, 4.369, 8.021], [8.849, 8.543, 6.016], [2.846, 0.21, 5.444], [0.916, 9.423, 11.994], [0.757, 1.27, 8.708], [10.086, 7.746, 5.295], [2.122, 8.178, 5.815], [8.586, 0.58, 12.439], [8.943, 5.723, 11.505], [7.41, 8.107, 5.383], [7.438, 3.297, 8.396], [5.324, 2.557, 10.069], [5.612, 6.641, 6.63], [4.876, 8.448, 9.936], [3.724, 8.444, 12.444], [5.364, 5.053, 6.59], [0.787, 4.259, 11.78], [1.926, 1.41, 13.796], [6.166, 9.104, 7.454], [8.04, 3.655, 6.919], [1.388, 1.77, 12.296], [0.123, 5.297, 9.527], [8.749, 8.32, 9.222], [9.86, 1.13, 7.903], [8.551, 2.196, 12.612], [3.865, 0.214, 10.959], [0.937, 2.508, 9.737], [2.357, 2.89, 5.397], [8.253, 9.748, 9.872], [7.428, 6.036, 10.893], [6.804, 4.389, 6.109], [0.522, 2.73, 11.292], [1.598, 4.3, 7.406], [7.829, 8.674, 12.182], [5.981, 8.136, 6.146], [6.377, 0.392, 11.291], [1.528, 5.65, 5.195], [5.212, 0.931, 10.306], [9.491, 1.085, 6.316], [6.066, 3.734, 9.174], [8.904, 10.156, 5.864], [3.611, 9.394, 7.642], [0.962, 7.053, 5.877], [3.974, 4.119, 14.105], [10.235, 8.102, 9.878], [7.725, 7.139, 9.724], [0.807, 10.464, 9.606], [6.546, 4.859, 10.234], [7.786, 10.076, 11.432], [3.697, 9.052, 10.957], [8.875, 8.168, 7.59], [4.966, 9.235, 8.533], [0.256, 5.11, 7.909], [5.038, 6.155, 15.877], [0.066, 5.59, 11.15], [3.306, 9.262, 6.043], [0.909, 9.099, 10.422], [5.317, 0.305, 8.855], [8.444, 2.309, 6.096], [2.515, 6.566, 23.742], [4.245, 5.176, 18.187], [2.511, 1.316, 23.745], [2.441, 0.168, 20.091], [6.013, 9.006, 23.801], [1.011, 2.598, 18.394], [4.26, 1.356, 21.791], [1.722, 5.006, 15.681], [9.514, 5.195, 22.271], [4.263, 2.609, 23.375], [0.764, 7.858, 23.373], [9.794, 3.842, 18.575], [7.762, 7.859, 23.373], [6.148, 10.053, 16.767], [0.812, 6.609, 19.685], [9.341, 3.652, 16.67], [7.762, 1.359, 21.79], [0.763, 2.608, 23.374], [0.62, 0.908, 19.494], [2.514, 9.006, 23.805], [2.824, 6.829, 14.214], [0.765, 4.08, 21.985], [0.759, 1.357, 21.789], [2.514, 3.757, 23.803], [9.512, 6.563, 23.743], [7.76, 6.608, 21.788], [5.963, 5.716, 20.148], [8.799, 9.326, 18.632], [6.011, 6.565, 23.743], [9.513, 3.754, 23.796], [0.147, 10.233, 17.858], [2.516, 10.445, 22.276], [4.347, 0.03, 15.756], [6.013, 1.316, 23.745], [6.013, 5.195, 22.272], [3.488, 3.303, 16.576], [7.147, 8.202, 18.958], [6.012, 4.346, 17.435], [2.589, 3.912, 18.37], [7.763, 9.331, 21.985], [6.013, 10.445, 22.275], [9.514, 9.003, 23.796], [6.014, 3.757, 23.8], [7.434, 1.961, 19.695], [4.261, 6.606, 21.786], [9.472, 2.328, 19.826], [9.534, 5.268, 20.124], [2.557, 5.31, 20.161], [2.357, 7.576, 18.95], [4.263, 4.079, 21.986], [4.263, 7.857, 23.373], [1.251, 0.137, 14.514], [0.85, 5.209, 18.238], [7.764, 2.609, 23.374], [7.211, 1.282, 16.465], [7.777, 6.351, 19.528], [4.263, 9.329, 21.986], [8.048, 0.763, 18.262], [4.155, 6.63, 19.613], [4.189, 0.956, 19.356], [9.515, 10.444, 22.273], [0.767, 9.331, 21.986], [2.514, 5.194, 22.273], [7.763, 4.081, 21.984], [3.636, 0.441, 17.502], [8.87, 0.743, 15.624], [6.005, 0.481, 20.149], [9.597, 10.307, 20.237], [3.563, 1.286, 14.083], [9.514, 1.312, 23.746], [0.762, 6.606, 21.788], [6.885, 7.636, 14.773], [4.886, 6.891, 13.797], [8.379, 7.271, 13.544], [1.619, 2.828, 14.638], [9.416, 2.756, 13.847], [4.726, 7.769, 18.05], [5.925, 0.994, 14.837], [5.965, 2.319, 18.138], [5.508, 2.731, 14.018], [7.166, 6.045, 17.552], [10.2, 9.781, 15.813], [3.552, 2.753, 19.54], [2.902, 7.154, 16.519], [7.638, 3.972, 18.873], [6.467, 3.336, 15.712], [4.371, 8.615, 15.444], [9.339, 5.689, 14.365], [9.64, 7.609, 19.309], [1.352, 8.13, 13.436], [2.394, 8.515, 10.143], [6.368, 7.913, 16.814], [8.658, 8.699, 16.729], [1.441, 8.368, 15.813], [7.021, 2.794, 12.759], [10.241, 4.124, 15.0]]}, "structure_after_r2SCAN": {"cell_angstrom": [10.5, 10.5, 29.0], "elements": "O O O O Si O O Si O O O Si O O Si O O Si O O O O O O O O O O Si O Si O Si O O Si O Si O O O O Si O Si O O Si O O Si Si Si O O Si O O O O O Si Si O Si Si O Si Si Si O O O O O O O O O O Hf Hf Hf Hf Hf O Hf O O Hf Hf O O O O O O O O Hf O O O Hf Hf O Hf O O Hf Hf O Hf O O Hf O O O O O O Hf O O Hf Hf Hf O O Hf Hf Hf O Hf O O O O O O O O O Ce Zr O O O O O Zr O Zr O Ce O O O O O Zr O Zr O O O Zr", "tags": "010000101011000010001100101101100111011101101010101010001111111000110110212121212221211122121222221122121221111222212111122112112111222211111221111111111111111111111111", "positions_angstrom": [[1.927, 1.31, 7.591], [9.814, 8.393, 13.985], [3.949, 4.829, 5.82], [0.362, 1.265, 5.47], [1.901, 1.433, 5.958], [4.692, 8.739, 5.336], [6.58, 6.313, 12.219], [2.369, 4.428, 5.95], [9.318, 2.605, 11.13], [0.579, 6.617, 7.394], [0.686, 6.735, 11.979], [2.761, 3.73, 15.056], [9.398, 4.539, 7.171], [5.057, 4.369, 8.021], [8.849, 8.543, 6.016], [2.846, 0.21, 5.444], [0.869, 9.42, 11.941], [0.757, 1.27, 8.708], [10.086, 7.746, 5.295], [2.122, 8.178, 5.815], [8.537, 0.55, 12.312], [8.873, 5.711, 11.474], [7.41, 8.107, 5.383], [7.438, 3.297, 8.396], [5.277, 2.537, 10.043], [5.612, 6.641, 6.63], [4.833, 8.446, 9.932], [3.628, 8.447, 12.4], [5.364, 5.053, 6.59], [0.687, 4.226, 11.781], [1.819, 1.31, 13.661], [6.166, 9.104, 7.454], [8.04, 3.655, 6.919], [1.281, 1.705, 12.182], [0.089, 5.283, 9.516], [8.679, 8.313, 9.2], [9.86, 1.13, 7.903], [8.491, 2.16, 12.467], [3.761, 0.204, 10.872], [0.934, 2.536, 9.692], [2.357, 2.89, 5.397], [8.115, 9.72, 9.825], [7.369, 6.005, 10.824], [6.804, 4.389, 6.109], [0.442, 2.717, 11.223], [1.598, 4.3, 7.406], [7.694, 8.64, 12.144], [5.981, 8.136, 6.146], [6.25, 0.35, 11.311], [1.528, 5.65, 5.195], [5.138, 0.917, 10.281], [9.491, 1.085, 6.316], [6.045, 3.694, 9.149], [8.904, 10.156, 5.864], [3.611, 9.394, 7.642], [0.962, 7.053, 5.877], [3.886, 3.991, 13.896], [10.151, 8.118, 9.869], [7.669, 7.101, 9.66], [0.797, 10.458, 9.585], [6.5, 4.816, 10.207], [7.671, 10.035, 11.387], [3.612, 9.042, 10.905], [8.875, 8.168, 7.59], [4.966, 9.235, 8.533], [0.256, 5.11, 7.909], [4.861, 5.988, 15.694], [-0.002, 5.56, 11.126], [3.306, 9.262, 6.043], [0.856, 9.082, 10.378], [5.323, 0.302, 8.84], [8.444, 2.309, 6.096], [2.291, 6.355, 23.495], [4.019, 5.034, 17.954], [2.287, 1.106, 23.498], [2.235, -0.012, 19.85], [5.789, 8.795, 23.554], [0.822, 2.416, 18.167], [4.036, 1.145, 21.544], [1.723, 4.85, 15.633], [9.29, 4.984, 22.024], [4.039, 2.398, 23.128], [0.54, 7.647, 23.125], [9.589, 3.641, 18.354], [7.538, 7.648, 23.125], [5.981, 9.906, 16.547], [0.587, 6.402, 19.442], [9.183, 3.467, 16.446], [7.538, 1.148, 21.543], [0.539, 2.397, 23.126], [0.412, 0.74, 19.275], [2.29, 8.796, 23.557], [2.686, 6.673, 14.038], [0.541, 3.869, 21.737], [0.535, 1.147, 21.542], [2.289, 3.547, 23.555], [9.288, 6.352, 23.496], [7.536, 6.398, 21.541], [5.75, 5.502, 19.899], [8.605, 9.14, 18.4], [5.787, 6.354, 23.495], [9.289, 3.543, 23.549], [-0.042, 10.078, 17.644], [2.291, 10.234, 22.029], [4.216, -0.122, 15.532], [5.789, 1.105, 23.498], [5.789, 4.984, 22.024], [3.488, 3.128, 16.375], [6.954, 8.022, 18.732], [5.786, 4.171, 17.202], [2.388, 3.746, 18.106], [7.539, 9.121, 21.738], [5.789, 10.234, 22.028], [9.29, 8.792, 23.549], [5.79, 3.546, 23.552], [7.224, 1.776, 19.469], [4.037, 6.395, 21.538], [9.265, 2.135, 19.611], [9.323, 5.078, 19.89], [2.336, 5.114, 19.914], [2.134, 7.348, 18.666], [4.039, 3.869, 21.738], [4.039, 7.646, 23.126], [1.154, 0.046, 14.399], [0.62, 5.01, 18.003], [7.539, 2.398, 23.126], [7.049, 1.151, 16.255], [7.57, 6.158, 19.285], [4.039, 9.119, 21.739], [7.86, 0.588, 18.044], [3.953, 6.432, 19.399], [3.982, 0.783, 19.12], [9.291, 10.234, 22.026], [0.543, 9.12, 21.739], [2.289, 4.984, 22.025], [7.538, 3.87, 21.736], [3.459, 0.274, 17.256], [8.718, 0.653, 15.416], [5.793, 0.289, 19.9], [9.393, 10.108, 19.997], [3.453, 1.166, 13.89], [9.289, 1.102, 23.498], [0.538, 6.395, 21.541], [6.714, 7.477, 14.624], [4.748, 6.763, 13.633], [8.278, 7.186, 13.446], [1.542, 2.724, 14.515], [9.375, 2.716, 13.686], [4.525, 7.616, 17.876], [5.812, 0.84, 14.603], [5.773, 2.146, 17.916], [5.406, 2.578, 13.79], [6.95, 5.874, 17.33], [10.028, 9.691, 15.624], [3.353, 2.585, 19.268], [2.744, 7.008, 16.366], [7.449, 3.793, 18.615], [6.332, 3.18, 15.506], [4.207, 8.453, 15.274], [9.288, 5.643, 14.309], [9.434, 7.404, 19.027], [1.283, 8.097, 13.358], [2.329, 8.464, 10.09], [6.171, 7.768, 16.633], [8.468, 8.573, 16.484], [1.282, 8.244, 15.596], [6.972, 2.759, 12.61], [10.174, 4.047, 14.876]]}, "run_times": ["melt and quench of 2 cells with the learned potential PET-MAD, 64 runs (168 atoms): 2,177 to 7,781 s each on 4 vCPUs (AMD EPYC, Intel Xeon).", "r²SCAN relaxation, 128 runs (168 atoms): 385 to 3,536 s each on 16 vCPUs (AMD EPYC, Intel Xeon).", "HSE06 single point, 4 runs (168 atoms): 550 to 2,776 s each on 16 vCPUs (AMD EPYC, Intel Xeon)."]}